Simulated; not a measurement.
{"formula": "BaMoO3", "space_group": "P4/mmm", "property": "altermagnetism and spin splitting", "method": {"name": "r²SCAN+U (U = 2.7 eV on Mo)", "program": "dft", "known_error": "Its classing of a given order agreed with a second analysis for all 137 antiferromagnets in our tests, so it is as sure as the calculated order and structure."}, "notes": ["These values belong to the calculated collinear order, which may well not be the real one, and another order would have others.", "The remaining notes are on the crystal's structure and ground state.", "r²SCAN+U can choose the wrong magnetic order, or give one to a crystal that really has none.", "With a U, an order of the d orbitals can distort a crystal far more than it really does."], "caution": "The crystal's structure or ground state is in some doubt; see the notes after the results.", "values": {"is_altermagnet": false, "largest_spin_moment_within_a_sphere_μB": 1.05}, "structure": {"cell": {"a": 4.133, "c": 3.968}, "sites": [["Ba", "1a", 0, 0, 0], ["Mo", "1d", 0.5, 0.5, 0.5], ["O", "1c", 0.5, 0.5, 0], ["O", "2e", 0, 0.5, 0.5]], "relaxed_in": "r²SCAN+U (U = 2.7 eV on Mo)", "starting_structure": "a calculated one from the Materials Project"}, "ground_state": {"method": "r²SCAN+U", "program": "dft", "energy_above_hull_meV_per_atom": 20, "magnetic_order": "antiferromagnetic"}, "notes_on_the_results": {"notes": ["In the calculated order, spins are parallel out to 3.97 Å, and opposed in all of the Mo–Mo pairs at 4.13 Å and in all at 5.73 Å. The real crystal's pattern can be another.", "It isn't an altermagnet, since a translation takes one spin's atoms to the other's, which makes the two spins' bands the same at every k-point. None of the orders that were searched is one.", "The remaining notes are on the crystal's structure and ground state.", "The crystal's relaxation began in space group Pm-3m with 5 atoms in the primitive cell, and didn't keep that symmetry.", "The crystal lies 20 meV per atom above another structure of this formula, one built by analogy with a form of SrMoO₃, in space group P4/mmm too but with its atoms arranged differently.", "Against the structure on which the magnetic orders were first compared, the lowest one's relaxation strains the crystal by up to 2.9%.", "The crystal comes out as a metal with its U, which suits insulators: a U favours moments, and an order of charges or orbitals that would open a gap can be missed."]}}